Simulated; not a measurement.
{"formula": "BaAl2", "space_group": "P6/mmm", "property": "electric field gradients and quadrupole couplings", "method": {"name": "r²SCAN", "program": "dft", "known_error": "In our tests on 74 crystals, 83 quadrupole couplings of various elements lay typically 10% from the measured ones, and within 25% four times in five, though small ones can be far off."}, "notes": ["The gradients are for atoms at rest. Vzz is the tensor's principal value of largest size. A coupling is the size of eQVzz/h, for the isotope's tabulated quadrupole moment Q (Stone, IAEA, INDC(NDS)-0833, 2021)."], "caution": "Some of these results are doubtful; see the notes after them.", "structure": {"cell": {"a": 4.576, "c": 5.242}, "sites": [["Ba", "1a", 0, 0, 0], ["Al", "2d", "1/3", "2/3", 0.5]], "relaxed_in": "r²SCAN", "starting_structure": "a calculated one from the Alexandria database"}, "values": {"sites": {"Ba": {"Vzz_1e21_V_per_m2": -4.25, "asymmetry": 0.0, "isotope": "137Ba", "quadrupole_coupling_size_MHz": 24.2, "highest_NQR_line_MHz": 12.1}, "Al": {"Vzz_1e21_V_per_m2": 1.86, "asymmetry": 0.0, "Vzz_axis": "along c", "isotope": "27Al", "quadrupole_coupling_size_MHz": 6.58, "highest_NQR_line_MHz": 1.97}}}, "ground_state": {"method": "r²SCAN", "program": "dft", "energy_above_hull_meV_per_atom": 33, "magnetic_order": "none"}, "notes_on_the_results": {"notes": ["By Löwdin's projections, Al's p orbital along the axis of Vzz holds 0.76 electrons, and the two across it 0.77 each on average. These counts move charge from anions to cations, so they compare only between sites with like neighbours, and to about 0.03 electron. In our tests an imbalance of under 0.2 electron followed the gradient poorly.", "At Ba, a coarser mesh of k-points may change the gradient by up to a quarter, or by 0.04 × 10²¹ V/m² where it is small.", "The remaining notes are on the crystal's structure and ground state.", "Another structure of this formula, one built by analogy with a form of SrAl₂, in space group P4/nmm, lies 27 meV per atom below the crystal."]}, "run_times": {"this_property": ["r²SCAN single point with electric field gradients (3 atoms, 13,125 k-points): 7 s on 16 vCPUs (Intel Xeon).", "r²SCAN single point with electric field gradients (3 atoms, 5,184 k-points): 18 s on 4 vCPUs (Intel Xeon).", "r²SCAN single point (3 atoms, 2,925 k-points): 15 s on 4 vCPUs (Intel Xeon).", "Together these used 4.1 vCPU-minutes."]}}